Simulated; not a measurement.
{"formula": "InF3", "space_group": "R-3c", "property": "the band gap in LAK, TASK, mTASK or HLE17, semilocal stand-ins for a hybrid", "method": {"name": "a meta-GGA made for gaps, starting from the crystal as relaxed in r²SCAN", "program": "VASP 6.6.1", "settings": {"functional": "mTASK"}, "run_in": "mTASK", "in_general": "Each meta-GGA is self-consistent on the ground state's structure and magnetic order, without spin–orbit coupling. In our tests against measured gaps, mean errors for s–p semiconductors and wide-gap insulators were: TASK +0.1 and −0.5 eV, mTASK +0.4 and +0.5, LAK −0.2 and −2.4, HLE17 −0.3 and −1.7, and r²SCAN −0.6 and −2.5. All were low for oxides with empty d shells, and TASK averaged −0.7 in oxides and fluorides. VASP gives the levels, and our own scripts find the band edges. Any check in GPAW calls Libxc through a wrapper of our own for LAK and HLE17, and makes some of its PAW files afresh."}, "values": {"band_gap_in_mTASK_in_eV": 7.04, "excess_of_the_least_direct_gap_over_the_band_gap_in_mTASK_in_eV": 0.01}, "structure": {"cell": {"a": 5.296, "c": 14.602}, "sites": [["In", "6b", 0, 0, 0], ["F", "18e", 0.3671, 0, 0.25]], "relaxed_in": "r²SCAN", "starting_structure": "a measured one from the Crystallography Open Database"}, "notes_on_the_results": {"notes": ["Band gap in mTASK, by VASP, on the structure that r²SCAN gave: 7.04 eV, indirect, from the zone-boundary point k = (0, 0.5, 1) to Γ. The least direct gap is 7.06 eV, at Γ. Here k is in the reciprocal axes of the conventional cell.", "Band gap in r²SCAN itself, by our DFT code in the ground state: 5.13 eV, indirect, from the zone-boundary point k = (0, 0.5, 1) to Γ."]}, "run_times": {"this_calculation": ["VASP, mTASK ground state and band-edge search (8 atoms, 108 k-points): 2.5 min on 16 vCPUs (AMD EPYC)."]}}